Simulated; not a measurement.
{"formula": "TiAl0.25Ga0.75", "space_group": "P4/mmm", "property": "random alloy", "of": {"alloy": "TiAl1-xGax", "x": 0.75}, "method": {"name": "r²SCAN on a special quasirandom cell of 64 atoms, at 0 K and without the entropy of mixing", "program": "The DFT code, and icet 4.0 for the arrangement", "known_error": "We have no test on such alloys, and in our tests on eight alloys of two metals, the mixing energy missed the measured or fitted one by 17 meV per atom on average, and by 48 in Cu–Au."}, "notes": ["The cell's spins were started in the antiferromagnetic order that was found for TiAl. No other start was tried, so a lower state may exist, and a real alloy's spins may be disordered. The mixing energy is taken from each end member's own lowest state, which for TiGa has no moments.", "The distances are means over each shared site's 12 nearest atoms.", "The formation energy is relative to ω-Ti (lower in r²SCAN than its usual form), fcc Al and α-Ga."], "structure": {"cell": {"a": 2.797, "c": 3.983}, "sites": [["Ti", "1a", 0, 0, 0], [{"Al": 0.25, "Ga": 0.75}, "1d", 0.5, 0.5, 0.5]], "relaxed_in": "r²SCAN", "starting_structure": "one between the relaxed TiAl and TiGa, both begun in the structure of TiAl, which is a calculated one from the Materials Project"}, "values": {"mixing_energy_meV_per_atom": -1.0, "interaction_parameter_eV_per_shared_site": -0.011, "formation_energy_eV_per_atom": -0.508, "net_spin_moment_μB_per_atom": 0.0, "density_g_per_cm3": 5.7, "volume_Å3_per_atom": 15.58, "volume_above_vegards_law_percent": -0.1, "mean_nearest_neighbour_distances_Å": {"Ti–Al": 2.82, "Ti–Ga": 2.8, "Al–Al": 2.77, "Al–Ga": 2.78, "Ga–Ga": 2.81}}, "ground_state": {"method": "r²SCAN", "program": "dft", "energy_above_hull_meV_per_atom": 4}, "notes_on_the_results": {"notes": ["Among measured and predicted phases the hull is of TiGa (P4/mmm), Ti5Ga3 (I4/mcm) and TiAl2 (I4_1/amd), and lies 5 meV per atom below the end members in this structure, from which the mixing energy is taken.", "The mixing energy takes the end members on the cell's own k-points, and would be −1.3 meV per atom with them on their usual meshes. In our tests on small cells of metals, the k-points left errors of up to 4 meV per atom in the mixing energy.", "The cell ended with next to no moment.", "The structure is the supercell's average, in TiAl's symmetry, and the atoms lie up to 0.05 Å from its sites. A learned potential took the relaxation's first steps, and DFT finished it.", "Another structure of this formula, one built by analogy with a form of Ti₄Zn₃Al, in space group Pmmm, is level with the crystal, and has nearly the same volume."]}, "run_times": {"this_property": ["r²SCAN single point, 12 runs: from 3 s (2 atoms, 256 k-points, spin-polarised) to 17 s (4 atoms, 864 k-points, spin-polarised, light settings) on 4 vCPUs (Intel Xeon), summing to 1.7 min.", "r²SCAN relaxation, 6 runs (2 atoms): from 9 s (6,358 k-points, 4 steps) to 34 s (2,700 k-points, spin-polarised, 4 steps) on 4 vCPUs (Intel Xeon), summing to 2.1 min.", "r²SCAN relaxation (4 atoms, 3,200 k-points, spin-polarised, 5 steps): 13 s on 16 vCPUs (Intel Xeon).", "r²SCAN single point with band energies (4 atoms, 3,200 k-points, bands at 278 k-points, spin-polarised): 7 s on 16 vCPUs (Intel Xeon).", "The learned potential PET-MAD, first guess at the structure, which DFT may not use (2 atoms): 12 s on 4 vCPUs (AMD EPYC).", "r²SCAN single point, 12 runs: from 7 s (2 atoms, 1,694 k-points, light settings) to 18 s (4 atoms, 2,000 k-points, spin-polarised) on 4 vCPUs (Intel Xeon), summing to 2.0 min.", "r²SCAN single point (64 atoms, 5×5×5 k-mesh): 7.5 min on 16 vCPUs (Intel Xeon).", "r²SCAN relaxation, 3 runs (2 atoms): from 25 s (2,916 k-points, spin-polarised, 4 steps) to 32 s (6,760 k-points, 5 steps) on 4 vCPUs (Intel Xeon), summing to 86 s.", "r²SCAN relaxation, 2 runs (64 atoms, 48 k-points, spin-polarised, 4 steps): 29 min each on 16 vCPUs (Intel Xeon).", "r²SCAN single point with band energies (2 atoms, 1,372 k-points, bands at 558 k-points): 8 s on 4 vCPUs (Intel Xeon).", "The learned potential PET-OMat, relaxations of the shaken end members, with the choice of their supercell (64 atoms): 29 s on 4 vCPUs (AMD EPYC).", "icet and the learned potential PET-OMat, search for a special quasirandom structure, and its relaxation to start DFT from (64 atoms): 27 s on 4 vCPUs (AMD EPYC).", "Together these used 18 vCPU-hours.", "Its runs, timed or not, include those on its pure end members."]}}